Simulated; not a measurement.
{"material": "Hf(0001) on InTaO₄(010) (wolframite structure)", "family": "metal films on ceramics with which they would react", "design": {"metal": "Hf(0001)", "substrate": "InTaO4(010)"}, "interface": "Hf(0001) on InTaO₄(010) (wolframite structure)", "metal_structure": "hcp", "model": "A clean film on a clean face, at 0 K. It is strained to a common cell with at least six of its atoms to a layer, and never to a smaller one or a multiple of that, even where the two lattices match, so it usually meets the face at many different sites. The work of adhesion is the work to part them, or twice the metal's surface energy if that is less. The contact angle follows from it by the Young–Dupré equation.", "method": "r²SCAN+rVV10 with PAW at 450 eV, in the DFT code. The learned potential PET-MAD searched for the face's reconstruction and the film's placing, and DFT relaxed the lowest that it found, with the ceramic's lower half held and the film's outer layers rigid. There is no dipole correction. Each material's crystal and surface energy, and an insulator's band edges, were calculated once beforehand, and aren't among this design's timed runs.", "check_against_measurements": {"summary": "This method failed its check. On 45 pairs that would react, changes in the work of adhesion were 1.3 J/m² from those of liquid drops, mostly read at second hand, where 0.45 was allowed and predicting none gives 0.94. Under half of the large changes had the right sign. The drops' works were divided by 0.78, for temperature. A real drop lies on the products of its reaction, while this film lies on the unreacted crystal. The angle was not scored, and the height and any barrier are unchecked.", "properties": {}}, "known_limit": "The work to part is the strained film's, while the metal's surface energy is the unstrained one. The contact angle, the cap on the work of adhesion and any interface energy therefore mix the two, and may be biased where the strain changes the film's area by over 5%, as it does in this cell. The size of that bias wasn't calculated.", "warnings": ["There is no Hubbard U, and no spin unless the metal is a magnet, so electrons that pass to the oxide's cations are poorly described."], "work_of_adhesion_J_per_m2": 3.29, "work_to_part_J_per_m2": 3.29, "work_to_part_before_sides_relax_J_per_m2": 6.41, "work_to_part_by_PET_MAD_J_per_m2": 2.78, "given_back_as_sides_relax_J_per_m2": {"film": 0.04, "ceramic": 3.08}, "contact_angle_degrees": 59, "metal_surface_energy_J_per_m2": 2.17, "ceramic_surface_energy_mean_of_both_faces_J_per_m2": 1.17, "first_layer_above_highest_ceramic_atom_angstrom": 1.22, "first_layer_to_nearest_ceramic_atom": {"Hf–O": {"least_angstrom": 2.1, "mean_angstrom": 2.16, "film_atoms": 6, "film_atoms_near_the_least": 6, "near_means_within_angstrom": 0.35}, "Hf–In": {"least_angstrom": 2.86, "mean_angstrom": 3.12, "film_atoms": 6, "film_atoms_near_the_least": 4, "near_means_within_angstrom": 0.35}, "Hf–Ta": {"least_angstrom": 3.32, "mean_angstrom": 3.63, "film_atoms": 6, "film_atoms_near_the_least": 3, "near_means_within_angstrom": 0.35}}, "in_the_top_angstrom_of_a_cell_of_the_bare_face": "2 O and 1 In", "area_angstrom2": 49.8, "film_principal_strains": [0.0124, -0.0674], "angle_as_laid_between_film_shortest_in_plane_bond_and_face_shortest_repeat_degrees": 0.0, "k_mesh": [5, 3, 1], "electron_barrier_with_HSE06_edges_eV": 1.18, "ceramic_HSE06_gap_on_its_mesh_eV": 5.46, "barrier_range_over_the_middle_atoms_eV": 0.38, "barrier_definition": "The bulk's HSE06 conduction edge, lined up on the electrostatic potential at the slab's middle atoms, less the slab's r²SCAN+rVV10 Fermi level. The range is the span of those atoms' line-ups. That span is between single sites of a thin, relaxed slab, and isn't the mean's error. In 173 test designs the innermost atoms alone moved the mean by at most about 0.25 eV.", "bulk_HSE06_and_r2SCAN_edges_seconds_on_16_CPUs": 35, "crystals": ["InTaO₄ is indexed in P2/c, with a = 4.831 Å, b = 5.777 Å, c = 5.155 Å, β = 91.3°, as DFT relaxed it. It started from the Crystallography Open Database's entry 4329321, which PET-MAD relaxed first."], "structure_relaxed_by_PET_MAD": {"cell_angstrom": [[-5.155, 0.0, 0.0], [0.219, -9.66, 0.0], [0.0, 0.0, 30.885]], "elements": ["O", "O", "O", "O", "In", "In", "Ta", "Ta", "O", "O", "O", "O", "O", "O", "O", "O", "Ta", "Ta", "In", "In", "O", "O", "O", "O", "O", "O", "O", "O", "In", "In", "Ta", "Ta", "O", "O", "O", "O", "O", "O", "O", "O", "Ta", "Ta", "In", "In", "O", "O", "O", "O", "Hf", "Hf", "Hf", "Hf", "Hf", "Hf", "Hf", "Hf", "Hf", "Hf", "Hf", "Hf", "Hf", "Hf", "Hf", "Hf", "Hf", "Hf", "Hf", "Hf", "Hf", "Hf", "Hf", "Hf"], "positions_angstrom": [[-2.184, -3.574, 5.5], [-2.074, -8.403, 5.5], [-0.28, -1.253, 5.501], [-0.171, -6.083, 5.501], [-3.754, -4.828, 6.025], [-3.645, -9.658, 6.025], [-1.232, -2.413, 6.626], [-1.123, -7.243, 6.626], [-4.803, -3.476, 7.151], [-4.694, -8.306, 7.151], [-2.816, -1.352, 7.151], [-2.707, -6.182, 7.151], [-0.276, -1.372, 8.292], [-0.166, -6.201, 8.292], [-2.19, -3.458, 8.292], [-2.081, -8.287, 8.292], [-3.811, -2.415, 8.741], [-3.701, -7.245, 8.741], [-1.179, -4.83, 9.555], [-1.289, -0.0, 9.555], [-3.06, -1.162, 9.925], [-2.951, -5.992, 9.925], [-4.562, -3.668, 9.925], [-4.453, -8.497, 9.925], [-1.994, -3.679, 11.293], [-1.878, -8.472, 11.318], [-0.478, -1.126, 11.265], [-0.409, -5.995, 11.364], [-3.74, -4.9, 11.614], [-3.865, 0.037, 11.602], [-1.208, -2.408, 12.413], [-1.134, -7.263, 12.55], [-4.7, -3.423, 12.796], [-4.672, -8.347, 12.999], [-2.827, -1.302, 12.93], [-2.789, -6.19, 13.119], [-0.236, -1.361, 14.01], [-0.193, -6.316, 14.146], [-2.118, -3.398, 14.016], [-2.158, -8.358, 14.079], [-3.797, -2.415, 14.347], [-3.709, -7.323, 14.668], [-1.257, -4.868, 15.242], [-0.874, -9.52, 15.269], [-3.372, -1.634, 16.126], [-3.269, -6.047, 16.089], [-4.507, -3.826, 15.374], [-3.415, -8.496, 16.481], [-4.355, -10.131, 17.625], [-6.979, -8.497, 17.912], [-4.403, -13.384, 17.409], [-6.944, -11.786, 17.708], [-4.256, -16.614, 17.697], [-6.935, -14.984, 17.919], [-5.064, -11.826, 20.136], [-7.68, -10.223, 20.204], [-4.957, -15.015, 20.229], [-7.617, -13.358, 20.304], [-5.096, -8.601, 20.248], [-7.535, -16.622, 20.324], [-4.368, -10.117, 22.871], [-6.982, -8.507, 22.871], [-4.295, -13.337, 22.871], [-6.908, -11.727, 22.871], [-4.222, -16.557, 22.871], [-6.836, -14.947, 22.871], [-5.19, -11.727, 25.385], [-7.804, -10.117, 25.385], [-5.117, -14.947, 25.385], [-7.731, -13.337, 25.385], [-5.263, -8.507, 25.385], [-7.658, -16.557, 25.385]]}, "structure_relaxed_by_DFT": {"cell_angstrom": [[-5.155, 0.0, 0.0], [0.219, -9.66, 0.0], [0.0, 0.0, 30.885]], "elements": ["O", "O", "O", "O", "In", "In", "Ta", "Ta", "O", "O", "O", "O", "O", "O", "O", "O", "Ta", "Ta", "In", "In", "O", "O", "O", "O", "O", "O", "O", "O", "In", "In", "Ta", "Ta", "O", "O", "O", "O", "O", "O", "O", "O", "Ta", "Ta", "In", "In", "O", "O", "O", "O", "Hf", "Hf", "Hf", "Hf", "Hf", "Hf", "Hf", "Hf", "Hf", "Hf", "Hf", "Hf", "Hf", "Hf", "Hf", "Hf", "Hf", "Hf", "Hf", "Hf", "Hf", "Hf", "Hf", "Hf"], "positions_angstrom": [[-2.184, -3.574, 5.5], [-2.074, -8.403, 5.5], [-0.28, -1.253, 5.501], [-0.171, -6.083, 5.501], [-3.754, -4.828, 6.025], [-3.645, -9.658, 6.025], [-1.232, -2.413, 6.626], [-1.123, -7.243, 6.626], [-4.803, -3.476, 7.151], [-4.694, -8.306, 7.151], [-2.816, -1.352, 7.151], [-2.707, -6.182, 7.151], [-0.276, -1.372, 8.292], [-0.166, -6.201, 8.292], [-2.19, -3.458, 8.292], [-2.081, -8.287, 8.292], [-3.811, -2.415, 8.741], [-3.701, -7.245, 8.741], [-1.179, -4.83, 9.555], [-1.289, -0.0, 9.555], [-3.06, -1.162, 9.925], [-2.951, -5.992, 9.925], [-4.562, -3.668, 9.925], [-4.453, -8.497, 9.925], [-2.026, -3.65, 11.262], [-1.844, -8.495, 11.286], [-0.479, -1.146, 11.249], [-0.378, -6.001, 11.27], [-3.761, -4.878, 11.623], [-3.863, 0.044, 11.666], [-1.277, -2.376, 12.421], [-1.074, -7.267, 12.509], [-4.805, -3.464, 12.827], [-4.616, -8.319, 13.044], [-2.867, -1.309, 12.971], [-2.691, -6.138, 12.967], [-0.247, -1.33, 13.941], [-0.058, -6.189, 14.026], [-2.222, -3.391, 14.037], [-2.069, -8.232, 14.021], [-3.926, -2.523, 14.405], [-3.625, -7.118, 14.677], [-1.53, -5.071, 15.147], [-0.948, -9.575, 15.191], [-3.584, -1.624, 16.136], [-4.072, -6.085, 16.432], [-4.82, -3.787, 15.474], [-3.8, -8.542, 16.073], [-4.837, -10.727, 17.668], [-7.498, -9.096, 17.644], [-4.734, -14.034, 17.486], [-7.349, -12.305, 17.653], [-4.759, -17.19, 17.679], [-7.303, -15.525, 17.778], [-5.491, -12.417, 20.076], [-8.113, -10.754, 20.112], [-5.409, -15.545, 20.151], [-8.077, -13.921, 20.154], [-5.598, -9.183, 20.129], [-7.972, -17.21, 20.126], [-4.893, -10.677, 22.775], [-7.507, -9.067, 22.775], [-4.82, -13.897, 22.775], [-7.434, -12.287, 22.775], [-4.747, -17.117, 22.775], [-7.361, -15.507, 22.775], [-5.715, -12.287, 25.289], [-8.329, -10.677, 25.289], [-5.642, -15.507, 25.289], [-8.256, -13.897, 25.289], [-5.788, -9.067, 25.289], [-8.183, -17.117, 25.289]]}, "notes_on_the_results": {"warnings": ["The ceramic's top, from which the height is taken, is at its highest O, and 0.73 Å above the bare face's. Of the atoms in its outer 1 Å, 3 of 4 O have risen by 0.37 to 0.73 Å and 1 of 4 O has sunk by 0.22 Å. The rest have kept their heights within 0.1 Å.", "The ceramic itself would cleave for less than the work of adhesion, at 2.34 J/m².", "By PET-MAD's energies of known phases, these two would react, by 0.88 eV an atom. This is their contact before any new phase has grown."]}, "run_times": ["search of a film's placings with PET-MAD (72 atoms): 60 s on 16 vCPUs (AMD EPYC).", "r²SCAN+rVV10 relaxation of a slab, 5 runs (24 to 72 atoms): 32 to 1,225 s each on 16 vCPUs (AMD EPYC, Intel Xeon).", "r²SCAN+rVV10 levels of a slab (72 atoms): 69 s on 16 vCPUs (Intel Xeon)."]}